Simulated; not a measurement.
{"material": "amorphous Sc₀.₈Y₀.₂O₁.₅ on SiGe₃", "family": "amorphous insulators on silicon, germanium and other cubic channels", "design": {"channel": "SiGe3", "host": "Sc", "guest": "Y", "share": 0.2, "nitrogen": 0}, "what": "one periodic stack of amorphous Sc₀.₈Y₀.₂O₁.₅ and SiGe₃(001), with two interfaces", "formula": "Sc40Y10Ge64O91Si24", "method": "A stack is periodic, with two abrupt interfaces on SiGe₃(001), and has no native oxide, interlayer, hydrogen or fixed charge. The insulator has just enough extra anions to take the electrons of the faces' cut bonds. The channel is an unstrained, ordered cell of eight atoms, and not a random alloy. The insulator was melted and quenched between the faces by the learned potential PET-MAD, with every mass set to 25 u, under restraints that keep the channel whole, its back bonds free of anions, the anions apart and the film unpolarised. Then r²SCAN relaxed it for up to about eight steps at one k-point, with the channel's inner planes held, and lined up the two sides by the potentials at their atoms. The insulator's edges are medians over 6 cells of the glass alone, which PET-MAD quenched and r²SCAN relaxed. They are from PBE0 with 1/ε∞ of exact exchange, in one snapshot of PET-MAD's zero-point and 300 K vibrations. The channel's edges are HSE06's at r²SCAN's lattice, with the valence edge raised as spin–orbit coupling raises r²SCAN's. The code is our DFT code, but for the channel's lattice and spin–orbit shift and the glass's ε∞, which are VASP's.", "check_against_measurements": {"summary": "This method failed its check, against internal photoemission from one group on 12 channels and photoemission from seven groups on silicon. Between channels, a change in the insulator's conduction edge over the channel's valence edge was 0.68 eV off (root mean square), where 0.5 was allowed and predicting no change gives 0.70. A change of insulator was 0.69 eV off for electrons, against 0.64, and 0.87 for holes, against 0.92. Without silica, both were about twice as far off as predicting no change. Against internal photoemission, the conduction edges of insulators other than silica lay 0.5 eV too low on silicon, on average, and 0.5 eV too high on germanium. Barriers for holes were 0.7 eV too high on average, and Al₂O₃'s and HfO₂'s on silicon 0.9 to 2.3 eV too high. Nine of the alloy channels weren't compared, SiGe among them. The channel's gap, which the barrier for electrons subtracts, is unchecked, as are the density, the permittivity and the bonds.", "properties": {}}, "caveats": ["The potential feels no long-range field, and it sets where the ions near the interface end up, and so the interface's dipole. Melting eight pairs again in r²SCAN moved their mean barriers by up to 0.7 eV, and the standard errors leave that out.", "A stack has a gap if r²SCAN gives it over 0.3 eV at its one k-point. The others are averaged in, and the mean is unsound if they are the majority.", "By our own rule, a cell is partly crystallised if its cations' strongest Bragg peak is over half a perfect crystal's. Glassy ones have 0.15 to 0.4 of it, and some lie between.", "The hybrid's gaps of these glasses can miss those of real films by about 2 eV either way. Silica's is 9.9 eV against a measured 8.9 (Afanas'ev and Stesmans, 2000)."], "this_stack": {"electron_barrier_ev": 2.456, "hole_barrier_ev": 2.681, "r2scan_gap_at_one_k_point_ev": 1.106}, "mean_of_all_stacks": {"electron_barrier_ev": 2.352, "hole_barrier_ev": 2.785, "percent_with_a_gap": 90.0}, "partly_crystallised": false, "strongest_bragg_peak_of_the_cations": 0.337, "mean_atom_of_the_channel_faces": {"bonds_to_insulator_anions": 2.062, "bonds_to_insulator_cations": 0.0, "bonds_along_the_face": 0.0, "share_with_under_four_bonds": 0.0}, "largest_force_left_ev_angstrom": 0.447, "quench_ps": 13.8, "structure_from_learned_potential": {"lattice_angstrom": [[11.229, 0.0, 0.0], [0.0, 11.229, 0.0], [0.0, 0.0, 31.184]], "sites_fractional": [["Ge", 0.0333, 0.9997, 0.4523], ["Ge", 0.2257, 0.2319, 0.452], ["Ge", 0.0231, 0.5366, 0.453], ["Ge", 0.2478, 0.746, 0.4396], ["Ge", 0.527, 0.0006, 0.4448], ["Ge", 0.7319, 0.2292, 0.4578], ["Ge", 0.5497, 0.5158, 0.4551], ["Ge", 0.7442, 0.7434, 0.4421], ["Ge", 0.3725, 0.1223, 0.4074], ["Ge", 0.386, 0.608, 0.4071], ["Ge", 0.8796, 0.1187, 0.4121], ["Ge", 0.8831, 0.6221, 0.4023], ["Si", 0.1224, 0.3785, 0.4087], ["Si", 0.1312, 0.8803, 0.3984], ["Si", 0.6374, 0.3701, 0.4072], ["Si", 0.6389, 0.8803, 0.3974], ["Si", 0.2549, 0.0043, 0.3588], ["Si", 0.248, 0.4953, 0.3625], ["Si", 0.7596, 0.0086, 0.3596], ["Si", 0.7518, 0.4969, 0.3609], ["Ge", 0.9976, 0.2525, 0.364], ["Ge", 0.002, 0.7536, 0.3584], ["Ge", 0.5019, 0.2519, 0.363], ["Ge", 0.5008, 0.7492, 0.3607], ["Ge", 0.1264, 0.1236, 0.3151], ["Ge", 0.3736, 0.3764, 0.3151], ["Ge", 0.1264, 0.6236, 0.3151], ["Ge", 0.3736, 0.8764, 0.3151], ["Ge", 0.6264, 0.1236, 0.3151], ["Ge", 0.8736, 0.3764, 0.3151], ["Ge", 0.6264, 0.6236, 0.3151], ["Ge", 0.8736, 0.8764, 0.3151], ["Ge", 0.0014, 0.9986, 0.2691], ["Ge", 0.2486, 0.2514, 0.2691], ["Ge", 0.0014, 0.4986, 0.2691], ["Ge", 0.2486, 0.7514, 0.2691], ["Ge", 0.5014, 0.9986, 0.2691], ["Ge", 0.7486, 0.2514, 0.2691], ["Ge", 0.5014, 0.4986, 0.2691], ["Ge", 0.7486, 0.7514, 0.2691], ["Ge", 0.3736, 0.1236, 0.2241], ["Ge", 0.3736, 0.6236, 0.2241], ["Ge", 0.8736, 0.1236, 0.2241], ["Ge", 0.8736, 0.6236, 0.2241], ["Si", 0.1264, 0.3764, 0.224], ["Si", 0.1264, 0.8764, 0.224], ["Si", 0.6264, 0.3764, 0.224], ["Si", 0.6264, 0.8764, 0.224], ["Si", 0.2486, 0.9986, 0.18], ["Si", 0.2486, 0.4986, 0.18], ["Si", 0.7486, 0.9986, 0.18], ["Si", 0.7486, 0.4986, 0.18], ["Ge", 0.0014, 0.2514, 0.18], ["Ge", 0.0014, 0.7514, 0.18], ["Ge", 0.5014, 0.2514, 0.18], ["Ge", 0.5014, 0.7514, 0.18], ["Ge", 0.1264, 0.1236, 0.135], ["Ge", 0.3736, 0.3764, 0.135], ["Ge", 0.1264, 0.6236, 0.135], ["Ge", 0.3736, 0.8764, 0.135], ["Ge", 0.6264, 0.1236, 0.135], ["Ge", 0.8736, 0.3764, 0.135], ["Ge", 0.6264, 0.6236, 0.135], ["Ge", 0.8736, 0.8764, 0.135], ["Ge", 0.9984, 0.0008, 0.0868], ["Ge", 0.245, 0.2623, 0.0888], ["Ge", 0.0003, 0.5009, 0.0853], ["Ge", 0.2577, 0.7462, 0.0885], ["Ge", 0.5084, 0.9896, 0.0886], ["Ge", 0.7542, 0.2524, 0.0853], ["Ge", 0.5007, 0.4983, 0.0851], ["Ge", 0.7537, 0.7497, 0.0859], ["Ge", 0.3845, 0.1347, 0.0513], ["Ge", 0.3774, 0.626, 0.0373], ["Ge", 0.8771, 0.1253, 0.0364], ["Ge", 0.8867, 0.6356, 0.0359], ["Si", 0.1331, 0.39, 0.0386], ["Si", 0.1428, 0.8842, 0.0472], ["Si", 0.6403, 0.3873, 0.0388], ["Si", 0.6282, 0.8649, 0.0398], ["Si", 0.2489, 0.0306, 0.0085], ["Si", 0.2331, 0.5307, 0.9889], ["Si", 0.7353, 0.0031, 0.9955], ["Si", 0.7458, 0.5285, 0.9911], ["Ge", 0.0371, 0.2383, 0.991], ["Ge", 0.0495, 0.7602, 0.9932], ["Ge", 0.5285, 0.225, 0.0022], ["Ge", 0.5192, 0.724, 0.9797], ["O", 0.2152, 0.7904, 0.7438], ["Sc", 0.8337, 0.6324, 0.5421], ["O", 0.9082, 0.2037, 0.7626], ["O", 0.615, 0.6516, 0.4374], ["Sc", 0.826, 0.0493, 0.7883], ["O", 0.6314, 0.7032, 0.8471], ["Sc", 0.1055, 0.1862, 0.8556], ["Sc", 0.5441, 0.4418, 0.7367], ["Sc", 0.3352, 0.7345, 0.6075], ["O", 0.5679, 0.5542, 0.6867], ["O", 0.8082, 0.6051, 0.6581], ["O", 0.208, 0.2454, 0.732], ["O", 0.7419, 0.2586, 0.5137], ["O", 0.7033, 0.7086, 0.5774], ["Sc", 0.1729, 0.993, 0.9225], ["Y", 0.1487, 0.6496, 0.6976], ["Sc", 0.9049, 0.4526, 0.6329], ["O", 0.0538, 0.8491, 0.944], ["O", 0.9638, 0.7093, 0.7157], ["Sc", 0.7909, 0.0724, 0.6215], ["O", 0.8409, 0.2596, 0.6328], ["O", 0.4699, 0.8433, 0.5736], ["O", 0.7027, 0.4845, 0.7628], ["O", 0.4323, 0.5548, 0.7719], ["Sc", 0.0278, 0.2107, 0.6197], ["O", 0.4937, 0.402, 0.8787], ["Sc", 0.482, 0.0174, 0.9402], ["Sc", 0.3222, 0.6966, 0.7879], ["Sc", 0.0774, 0.0978, 0.7389], ["O", 0.0217, 0.5434, 0.8795], ["O", 0.4707, 0.3085, 0.7806], ["Y", 0.1175, 0.715, 0.8877], ["Sc", 0.5724, 0.1573, 0.7602], ["O", 0.324, 0.3778, 0.6093], ["Sc", 0.5694, 0.2568, 0.6544], ["Sc", 0.1845, 0.958, 0.6365], ["O", 0.5046, 0.0424, 0.8769], ["O", 0.7982, 0.4561, 0.95], ["O", 0.823, 0.7484, 0.7861], ["O", 0.2739, 0.8199, 0.4887], ["O", 0.1478, 0.5086, 0.7532], ["O", 0.2261, 0.8739, 0.5743], ["O", 0.969, 0.9625, 0.7627], ["Sc", 0.3277, 0.9191, 0.7221], ["O", 0.034, 0.5817, 0.6374], ["Sc", 0.1713, 0.4895, 0.6106], ["O", 0.191, 0.0161, 0.6997], ["O", 0.4585, 0.2161, 0.9507], ["O", 0.1367, 0.6482, 0.4634], ["Y", 0.1249, 0.7358, 0.5325], ["Y", 0.3299, 0.2431, 0.5612], ["Sc", 0.4067, 0.4552, 0.8251], ["Sc", 0.7415, 0.9092, 0.6952], ["O", 0.7294, 0.9758, 0.5538], ["O", 0.1455, 0.6395, 0.9695], ["Y", 0.8199, 0.646, 0.845], ["O", 0.3289, 0.6073, 0.8475], ["O", 0.2338, 0.6223, 0.5692], ["Sc", 0.8398, 0.2414, 0.6989], ["O", 0.2683, 0.4399, 0.9518], ["Y", 0.3414, 0.9958, 0.8378], ["O", 0.0169, 0.1952, 0.6865], ["Sc", 0.814, 0.5997, 0.7292], ["O", 0.1358, 0.1094, 0.4715], ["O", 0.4268, 0.6464, 0.9425], ["O", 0.4341, 0.3557, 0.687], ["O", 0.407, 0.0689, 0.7696], ["O", 0.2016, 0.1511, 0.617], ["O", 0.9902, 0.3226, 0.8434], ["Sc", 0.6299, 0.8289, 0.542], ["O", 0.9565, 0.0621, 0.5902], ["O", 0.5923, 0.9, 0.6618], ["O", 0.9223, 0.5287, 0.7915], ["O", 0.762, 0.762, 0.4982], ["O", 0.5349, 0.8493, 0.9402], ["Sc", 0.9346, 0.4014, 0.9001], ["O", 0.4954, 0.6569, 0.6219], ["O", 0.8384, 0.8918, 0.6403], ["O", 0.2733, 0.2957, 0.4989], ["O", 0.1468, 0.1117, 0.9821], ["Sc", 0.6579, 0.402, 0.9055], ["O", 0.5859, 0.4105, 0.6146], ["O", 0.9997, 0.9168, 0.4991], ["Y", 0.8186, 0.3601, 0.8002], ["O", 0.1671, 0.3985, 0.6695], ["Y", 0.3382, 0.3123, 0.9089], ["O", 0.2525, 0.8729, 0.8839], ["Sc", 0.9037, 0.9272, 0.5536], ["O", 0.951, 0.7551, 0.5689], ["Sc", 0.2859, 0.2547, 0.6682], ["Sc", 0.6681, 0.119, 0.866], ["Sc", 0.3073, 0.2278, 0.7819], ["Sc", 0.431, 0.4923, 0.6447], ["O", 0.7177, 0.2445, 0.9031], ["Sc", 0.9391, 0.7432, 0.642], ["Sc", 0.8995, 0.9351, 0.8998], ["O", 0.7981, 0.006, 0.8509], ["O", 0.0273, 0.2868, 0.9372], ["Sc", 0.0767, 0.3718, 0.7196], ["O", 0.2573, 0.1327, 0.8897], ["O", 0.4217, 0.0698, 0.5608], ["O", 0.4512, 0.7903, 0.737], ["O", 0.039, 0.3724, 0.5952], ["O", 0.7959, 0.9609, 0.9516], ["O", 0.2904, 0.6074, 0.6529], ["O", 0.4213, 0.8268, 0.8183], ["Sc", 0.0827, 0.5126, 0.8146], ["O", 0.7906, 0.4905, 0.5798], ["O", 0.3199, 0.9758, 0.9668], ["Sc", 0.5937, 0.1207, 0.5398], ["O", 0.6051, 0.5086, 0.5079], ["O", 0.6453, 0.2682, 0.7142], ["O", 0.5161, 0.2759, 0.5421], ["O", 0.692, 0.1895, 0.8071], ["O", 0.6511, 0.6246, 0.9713], ["O", 0.6221, 0.1276, 0.6069], ["O", 0.771, 0.0815, 0.6847], ["Sc", 0.3601, 0.9211, 0.5334], ["Sc", 0.5318, 0.735, 0.6847], ["O", 0.7773, 0.454, 0.8629], ["O", 0.5164, 0.9257, 0.4951], ["Y", 0.6142, 0.7998, 0.784], ["O", 0.9614, 0.5573, 0.5041], ["O", 0.1025, 0.8103, 0.6504], ["O", 0.1779, 0.106, 0.8037], ["O", 0.6764, 0.9833, 0.7602], ["O", 0.4324, 0.1376, 0.6585], ["O", 0.9354, 0.7818, 0.8729], ["O", 0.1157, 0.6944, 0.815], ["Y", 0.4625, 0.7301, 0.8815], ["Sc", 0.6519, 0.3859, 0.5505], ["Sc", 0.4843, 0.995, 0.6247], ["O", 0.2646, 0.3389, 0.8351], ["Sc", 0.9962, 0.7866, 0.773], ["O", 0.6867, 0.7448, 0.719], ["O", 0.6159, 0.0883, 0.983], ["O", 0.9041, 0.4191, 0.7017], ["Sc", 0.6657, 0.5816, 0.6217], ["O", 0.0331, 0.0475, 0.8868], ["O", 0.3491, 0.8839, 0.6543], ["O", 0.6174, 0.1174, 0.4684]]}, "structure_after_r2scan": {"lattice_angstrom": [[11.229, 0.0, 0.0], [0.0, 11.229, 0.0], [0.0, 0.0, 31.184]], "sites_fractional": [["Ge", 0.0271, 0.9982, 0.453], ["Ge", 0.218, 0.2292, 0.4529], ["Ge", 0.0093, 0.5304, 0.4527], ["Ge", 0.2352, 0.7402, 0.4404], ["Ge", 0.5187, 0.0085, 0.4467], ["Ge", 0.7209, 0.2333, 0.4567], ["Ge", 0.533, 0.5229, 0.4556], ["Ge", 0.7329, 0.7447, 0.4469], ["Ge", 0.3676, 0.1256, 0.4078], ["Ge", 0.3792, 0.612, 0.4074], ["Ge", 0.8722, 0.119, 0.4133], ["Ge", 0.8693, 0.6233, 0.404], ["Si", 0.1166, 0.3754, 0.4093], ["Si", 0.1261, 0.8795, 0.3994], ["Si", 0.6299, 0.3785, 0.4077], ["Si", 0.6306, 0.8809, 0.4011], ["Si", 0.2526, 0.0023, 0.3592], ["Si", 0.246, 0.4939, 0.3625], ["Si", 0.7551, 0.0043, 0.3606], ["Si", 0.7483, 0.4959, 0.3601], ["Ge", 0.9947, 0.2493, 0.3636], ["Ge", 0.9976, 0.7511, 0.3592], ["Ge", 0.4998, 0.2533, 0.3627], ["Ge", 0.4999, 0.7482, 0.3612], ["Ge", 0.1264, 0.1236, 0.3151], ["Ge", 0.3736, 0.3764, 0.3151], ["Ge", 0.1264, 0.6236, 0.3151], ["Ge", 0.3736, 0.8764, 0.3151], ["Ge", 0.6264, 0.1236, 0.3151], ["Ge", 0.8736, 0.3764, 0.3151], ["Ge", 0.6264, 0.6236, 0.3151], ["Ge", 0.8736, 0.8764, 0.3151], ["Ge", 0.0014, 0.9986, 0.2691], ["Ge", 0.2486, 0.2514, 0.2691], ["Ge", 0.0014, 0.4986, 0.2691], ["Ge", 0.2486, 0.7514, 0.2691], ["Ge", 0.5014, 0.9986, 0.2691], ["Ge", 0.7486, 0.2514, 0.2691], ["Ge", 0.5014, 0.4986, 0.2691], ["Ge", 0.7486, 0.7514, 0.2691], ["Ge", 0.3736, 0.1236, 0.2241], ["Ge", 0.3736, 0.6236, 0.2241], ["Ge", 0.8736, 0.1236, 0.2241], ["Ge", 0.8736, 0.6236, 0.2241], ["Si", 0.1264, 0.3764, 0.224], ["Si", 0.1264, 0.8764, 0.224], ["Si", 0.6264, 0.3764, 0.224], ["Si", 0.6264, 0.8764, 0.224], ["Si", 0.2486, 0.9986, 0.18], ["Si", 0.2486, 0.4986, 0.18], ["Si", 0.7486, 0.9986, 0.18], ["Si", 0.7486, 0.4986, 0.18], ["Ge", 0.0014, 0.2514, 0.18], ["Ge", 0.0014, 0.7514, 0.18], ["Ge", 0.5014, 0.2514, 0.18], ["Ge", 0.5014, 0.7514, 0.18], ["Ge", 0.1264, 0.1236, 0.135], ["Ge", 0.3736, 0.3764, 0.135], ["Ge", 0.1264, 0.6236, 0.135], ["Ge", 0.3736, 0.8764, 0.135], ["Ge", 0.6264, 0.1236, 0.135], ["Ge", 0.8736, 0.3764, 0.135], ["Ge", 0.6264, 0.6236, 0.135], ["Ge", 0.8736, 0.8764, 0.135], ["Ge", 0.994, 0.0017, 0.0882], ["Ge", 0.2436, 0.2605, 0.0901], ["Ge", 0.9994, 0.5002, 0.0878], ["Ge", 0.2581, 0.7457, 0.0881], ["Ge", 0.5067, 0.9909, 0.0901], ["Ge", 0.7504, 0.252, 0.0863], ["Ge", 0.4974, 0.4974, 0.0853], ["Ge", 0.7502, 0.7514, 0.0868], ["Ge", 0.3747, 0.1276, 0.0523], ["Ge", 0.3678, 0.6154, 0.0354], ["Ge", 0.864, 0.1182, 0.0379], ["Ge", 0.8827, 0.6287, 0.0393], ["Si", 0.1212, 0.3797, 0.0416], ["Si", 0.1347, 0.8814, 0.0494], ["Si", 0.6311, 0.3812, 0.0391], ["Si", 0.6106, 0.8567, 0.0421], ["Si", 0.2343, 0.0278, 0.0096], ["Si", 0.2136, 0.5148, 0.9925], ["Si", 0.7145, 0.9966, 0.0009], ["Si", 0.7383, 0.527, 0.9954], ["Ge", 0.0175, 0.2332, 0.9958], ["Ge", 0.0391, 0.7522, 0.9986], ["Ge", 0.5119, 0.2191, 0.0026], ["Ge", 0.5129, 0.6916, 0.9796], ["O", 0.1869, 0.7646, 0.7464], ["Sc", 0.8168, 0.6193, 0.5423], ["O", 0.8724, 0.1899, 0.7644], ["O", 0.6034, 0.6661, 0.4668], ["Sc", 0.7915, 0.0348, 0.7916], ["O", 0.601, 0.6783, 0.848], ["Sc", 0.0764, 0.1752, 0.8556], ["Sc", 0.5092, 0.4171, 0.7366], ["Sc", 0.3063, 0.7175, 0.6088], ["O", 0.5381, 0.5333, 0.6882], ["O", 0.7721, 0.5851, 0.6564], ["O", 0.1739, 0.2271, 0.7324], ["O", 0.7403, 0.2874, 0.5084], ["O", 0.6686, 0.6838, 0.5707], ["Sc", 0.1426, 0.9826, 0.9246], ["Y", 0.1135, 0.6258, 0.6993], ["Sc", 0.8703, 0.4295, 0.6314], ["O", 0.0341, 0.8394, 0.9502], ["O", 0.923, 0.687, 0.7168], ["Sc", 0.7598, 0.0354, 0.6232], ["O", 0.807, 0.2407, 0.6336], ["O", 0.4454, 0.8256, 0.5726], ["O", 0.671, 0.4523, 0.76], ["O", 0.4025, 0.5326, 0.7719], ["Sc", 0.9902, 0.1864, 0.6196], ["O", 0.4571, 0.383, 0.8761], ["Sc", 0.4642, 0.9946, 0.9444], ["Sc", 0.3066, 0.6802, 0.7873], ["Sc", 0.0412, 0.0807, 0.7394], ["O", 0.9808, 0.532, 0.8829], ["O", 0.4323, 0.2865, 0.7804], ["Y", 0.0726, 0.707, 0.8908], ["Sc", 0.5379, 0.1359, 0.7611], ["O", 0.2904, 0.359, 0.6116], ["Sc", 0.5356, 0.2366, 0.6535], ["Sc", 0.1513, 0.939, 0.6381], ["O", 0.4768, 0.0297, 0.8823], ["O", 0.7673, 0.4628, 0.9502], ["O", 0.7903, 0.7685, 0.7958], ["O", 0.258, 0.8018, 0.4917], ["O", 0.1054, 0.4902, 0.7566], ["O", 0.1985, 0.8552, 0.5767], ["O", 0.9321, 0.9505, 0.7629], ["Sc", 0.2939, 0.8982, 0.7233], ["O", 0.9995, 0.5623, 0.6379], ["Sc", 0.1388, 0.4727, 0.6121], ["O", 0.1562, 0.9936, 0.7022], ["O", 0.4335, 0.2055, 0.9531], ["O", 0.1224, 0.6417, 0.4621], ["Y", 0.1009, 0.72, 0.5323], ["Y", 0.3058, 0.2291, 0.5624], ["Sc", 0.3655, 0.4302, 0.8237], ["Sc", 0.7121, 0.8878, 0.7002], ["O", 0.6963, 0.9531, 0.5558], ["O", 0.1314, 0.6296, 0.9749], ["Y", 0.7946, 0.6383, 0.8481], ["O", 0.2944, 0.5879, 0.8464], ["O", 0.2031, 0.6059, 0.5713], ["Sc", 0.8045, 0.2216, 0.6995], ["O", 0.2525, 0.4348, 0.9526], ["Y", 0.3144, 0.9756, 0.8419], ["O", 0.9845, 0.181, 0.6871], ["Sc", 0.778, 0.5646, 0.724], ["O", 0.1333, 0.1033, 0.473], ["O", 0.4921, 0.577, 0.9381], ["O", 0.4024, 0.3379, 0.6869], ["O", 0.3723, 0.045, 0.7722], ["O", 0.1657, 0.1323, 0.6199], ["O", 0.9548, 0.3117, 0.8462], ["Sc", 0.599, 0.8057, 0.5365], ["O", 0.9208, 0.0334, 0.5912], ["O", 0.5576, 0.8816, 0.6691], ["O", 0.8769, 0.5203, 0.7927], ["O", 0.7745, 0.7791, 0.501], ["O", 0.4884, 0.8149, 0.9415], ["Sc", 0.8932, 0.3887, 0.903], ["O", 0.4672, 0.6433, 0.6245], ["O", 0.7964, 0.8622, 0.644], ["O", 0.2596, 0.292, 0.5008], ["O", 0.1308, 0.1108, 0.9853], ["Sc", 0.6135, 0.4162, 0.9073], ["O", 0.554, 0.3956, 0.6144], ["O", 0.9937, 0.9137, 0.4996], ["Y", 0.7811, 0.3462, 0.8034], ["O", 0.1389, 0.3926, 0.6733], ["Y", 0.3102, 0.2943, 0.9107], ["O", 0.2107, 0.8602, 0.8849], ["Sc", 0.8719, 0.907, 0.5471], ["O", 0.9249, 0.7429, 0.5703], ["Sc", 0.2511, 0.2402, 0.6686], ["Sc", 0.6323, 0.1243, 0.8699], ["Sc", 0.2711, 0.2019, 0.7822], ["Sc", 0.401, 0.4761, 0.6455], ["O", 0.6778, 0.2532, 0.9067], ["Sc", 0.9085, 0.724, 0.6429], ["Sc", 0.8629, 0.9342, 0.9029], ["O", 0.7629, 0.0089, 0.8558], ["O", 0.9939, 0.2861, 0.9435], ["Sc", 0.0421, 0.353, 0.7206], ["O", 0.2268, 0.1183, 0.8906], ["O", 0.3858, 0.0522, 0.5673], ["O", 0.4209, 0.7715, 0.7411], ["O", 0.0096, 0.3509, 0.5978], ["O", 0.7664, 0.9532, 0.9558], ["O", 0.2598, 0.5925, 0.6545], ["O", 0.3985, 0.8072, 0.8236], ["Sc", 0.0372, 0.5031, 0.8168], ["O", 0.7625, 0.4754, 0.5779], ["O", 0.2976, 0.9694, 0.9672], ["Sc", 0.5582, 0.0847, 0.5441], ["O", 0.5346, 0.4755, 0.5085], ["O", 0.6101, 0.2393, 0.7131], ["O", 0.4983, 0.2451, 0.546], ["O", 0.6536, 0.1785, 0.8088], ["O", 0.6674, 0.6519, 0.9887], ["O", 0.5901, 0.0967, 0.6114], ["O", 0.754, 0.0557, 0.687], ["Sc", 0.3296, 0.9086, 0.5362], ["Sc", 0.5048, 0.7128, 0.6892], ["O", 0.7405, 0.448, 0.8645], ["O", 0.4903, 0.9401, 0.4981], ["Y", 0.5873, 0.7873, 0.7881], ["O", 0.9521, 0.5549, 0.5051], ["O", 0.0689, 0.7923, 0.6538], ["O", 0.14, 0.0871, 0.8046], ["O", 0.6418, 0.9713, 0.7625], ["O", 0.3975, 0.1191, 0.6611], ["O", 0.8917, 0.7717, 0.8849], ["O", 0.0514, 0.685, 0.8199], ["Y", 0.4383, 0.6915, 0.8828], ["Sc", 0.6222, 0.3704, 0.5479], ["Sc", 0.4528, 0.9739, 0.6292], ["O", 0.228, 0.3127, 0.8363], ["Sc", 0.9553, 0.7737, 0.7731], ["O", 0.658, 0.7209, 0.7245], ["O", 0.5966, 0.0814, 0.9862], ["O", 0.8705, 0.4028, 0.701], ["Sc", 0.6327, 0.5651, 0.6185], ["O", 0.0018, 0.0414, 0.8911], ["O", 0.3155, 0.8646, 0.6563], ["O", 0.6144, 0.117, 0.4723]]}, "definitions": "The barrier for holes is the channel's valence edge less the insulator's, and that for electrons is the insulator's conduction edge less the channel's. By our own rule, the glass's valence edge passes over one filled level for every 20 anions, which in oxides usually puts it 0.2 to 0.7 eV under the highest, and with nitrogen can put it further. Its conduction edge passes over up to as many empty levels that are spread over fewer than ten atoms.", "run_times": ["r²SCAN and HSE06 on the channel's crystal in our DFT code (8 atoms): 227 s on 16 vCPUs (AMD EPYC).", "melt, quench and vibrations of the glass with PET-MAD, 6 runs (100 atoms): 1,062 to 2,041 s each on 4 vCPUs (AMD EPYC, Intel Xeon).", "r²SCAN relaxation of the glass in our DFT code, 6 runs (100 atoms): 71 to 405 s each on 16 vCPUs (AMD EPYC, Intel Xeon).", "levels of the glass in our DFT code, once with HSE06 and twice with dielectric-dependent PBE0, 6 runs (100 atoms): 217 to 459 s each on 16 vCPUs (AMD EPYC, Intel Xeon).", "melt and quench of the insulator on the channel with PET-MAD, 10 runs (229 atoms): 816 to 1,332 s each on 16 vCPUs (AMD EPYC, Intel Xeon).", "r²SCAN relaxation of the stack in our DFT code, 10 runs (229 atoms): 188 to 735 s each on 16 vCPUs (AMD EPYC, Intel Xeon)."]}